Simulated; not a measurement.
{"fragment": "Si2H6", "formula": "Si2H6", "covered_by": "(Cp)*, 6 in the cell, or 3.6 a nm²", "abbreviations": {"Cp": "cyclopentadienyl, C5H5"}, "face": "tetragonal MoSi₂(112)", "about": "Part of a network of reactions for the thermal atomic layer deposition of MoSi2 on itself. The slab was cut from the crystal at rev-vdW-DF2's lattice (a = 3.215, c = 7.867 Å), and is 8.3 Å thick, with its lowest 57% of atoms held and Si outermost. In rev-vdW-DF2 it had the lowest surface energy of 19 endings of 9 low-index faces that aren't polar, each in its smallest cell, at chemical potentials midway between those of the film's equilibria with its two neighbouring solids. In rev-vdW-DF2's tests of this slab with Cl, CO and an adatom, a finer k-mesh than the energies' moved an energy of adsorption by up to 0.02 eV (1.8%), a wider cell (where the site was the same) by 0.03 eV (2.3%), and more held layers by 0.09 eV (7.4%), where the percentages are of those energies' mean size. Its outer atoms shift off their symmetric places, in patterns that lie within 0.02 eV a cell of one another. The film is taken to be this form of the crystal, though it may grow in another, or be amorphous.", "method": "Plane-wave PAW DFT in our DFT code. rev-vdW-DF2 made the structures and vibrations, from starts that learned potentials proposed, and r²SCAN+rVV10, optB88-vdW and RPBE are single points on those structures. optB88-vdW is close kin to rev-vdW-DF2, so their agreement shows little. RPBE has no dispersion, so it binds large fragments too weakly, to the slab and to each other. A star marks what is adsorbed. Energies are electronic, with no zero-point energy unless they say so. PET-MAD ran with D3 dispersion. The slab is Mo32Si80, with its lowest 64 atoms held, in a cell of 1.65 nm² by 30 Å, with a dipole correction. Its k-mesh is 2×2 shifted for structures and 2×2 shifted for energies, which are extrapolated from a Gaussian smearing of 0.2 eV. Each energy had a search for lower electronic states. rev-vdW-DF2's also tested for a magnet, and the other methods have spin only where it found one. In a bond or a structure the slab's atoms are marked (s) and the layer's (l), and z is from the slab's highest atom under the layer alone. Atoms count as bonded within 1.22 times the sum of their covalent radii plus 0.1 Å, and hollows of different stacking aren't told apart. Wavenumbers are with the slab held still, so by the reduced mass the stretch of a bond to one of its atoms is too low, by up to about half where that atom is much the lighter. The layer is held still too, so the stretch of a heavy atom's bond to one of its light atoms can be several times too low. The layer's copies are spectators, and whatever the equation names is added to them. Every structure has that same count, which stay whole on the slab but are arranged anew, and its energy is taken against the layer alone, as its own search arranged it, which needn't be the lowest way. What is added can squeeze the spectators into the rest of a small cell, which can cost more than on a wide face at this coverage. Only a metal atom that is added, bare or in a complex, may bond to spectators, and not if one of its ligands is their like. Any other bond to one counts as another species, and so as another step. Whether such a layer would form, or last at a process's temperature, isn't tested here.", "the_layer_alone_in_rev-vdW-DF2": {"copies_by_their_bonds": {"C to 1 Si": 6}}, "known_errors": ["Against 9 binding energies of H, O and small molecules on Ru, Rh and Ir, derived from measurements, the mean absolute error was 0.33 eV (29% of the mean size) in rev-vdW-DF2, 0.49 (43%) in r²SCAN+rVV10, 0.33 (29%) in optB88-vdW and 0.29 (25%) in RPBE. In rev-vdW-DF2, all of them were too strong. RPBE's error is mostly that of NH₃ and two alkanes, which it binds too weakly or not at all. In rev-vdW-DF2, 7 differences between them of over 0.2 eV (0.61 on average) were 25% off, and 100% had the right sign. So rev-vdW-DF2 missed our pass mark (0.2 eV and 25%, with differences under 50% off and 85% right in sign). Trends between faces are barely tested. No measured case had a halogen, a precursor or a large ligand, or was on Mo or a compound.", "That check is of clean faces. Among spectators only two values were checked, water's binding among O on Ru and CO's barrier to burning among O on Rh (with 0.44 of a layer, against the measured 0.5), and the mean absolute error was 0.18 eV (20% of the mean size) in rev-vdW-DF2, 0.33 (37%) in r²SCAN+rVV10, 0.18 (21%) in optB88-vdW and 0.27 (30%) in RPBE. These are too few for a pass.", "A lower arrangement may exist. A fragment that is no step's reactant has seldom had such a start.", "Of 161 random states and tops on covered faces, a search twice as long from another seed found one lower by over 0.1 eV for 29 (18%), by 1.12 eV at most, and only a higher one for 25. It found one for 1 of the 2 that had none.", "In 14 random cases with no spin in the narrower cells, VASP's r²SCAN+rVV10 gave the saddles' heights over their two ends within 0.008 eV of this program's on average (1.0% of their mean size), and 0.04 eV at worst."], "search": "The learned potential PET-MAD relaxed 56 starts, and then 48 changes to the lowest. The starts brought the free molecule down onto the layer or into a hole in it, or took its poses from the clean face, so a lower form may lie behind a barrier. Some were set aside, as a spectator rose out of contact with the slab (2 starts); one of the slab's atoms left its site (1 start); two spectators came within bonding distance (1 start). Another learned potential relaxed the lowest again. DFT relaxed 5 of the proposed structures.", "reaction": "Si2H6(g) → Si2H6*", "its_energy_eV": {"covered": {"rev-vdW-DF2": -0.33, "r²SCAN+rVV10": -0.33, "optB88-vdW": -0.44, "RPBE": 0.25, "range": "0.69 eV, 204% of their mean size (0.11 eV without RPBE)", "signs": "differ, but only by RPBE's"}, "clean": {"rev-vdW-DF2": -0.39, "r²SCAN+rVV10": -0.38, "optB88-vdW": -0.46, "RPBE": 0.21}}, "rise_from_the_clean_face_eV": {"rev-vdW-DF2": 0.06, "r²SCAN+rVV10": 0.04, "optB88-vdW": 0.02, "RPBE": 0.05, "range": "0.04 eV, of values near zero (0.04 eV without RPBE)", "signs": "too near zero to tell"}, "in_rev-vdW-DF2": {"bonded": "it lies clear of the slab", "bonded_on_the_clean_face": "no bond to the slab", "bonds_to_the_slab_Å": "none, and the nearest contact is 4.26 Å", "own_bonds_Å": {"Si1–H2": 1.5, "Si1–H3": 1.49, "Si1–H4": 1.49, "Si1–Si5": 2.35, "Si5–H6": 1.5, "Si5–H7": 1.5, "Si5–H8": 1.5}, "bader_charge_e": 0.0, "bader_charges_e": {"Si1": 1.97, "H2": -0.65, "H3": -0.64, "H4": -0.65, "Si5": 1.92, "H6": -0.65, "H7": -0.65, "H8": -0.65}, "work_function_eV": {"the_layer_alone": 4.54, "with_it": 4.56}, "wavenumbers_cm-1": "36 43 51 64 86 128 182 371 389 422 607 618 814 889 906 910 920 924 2138 2143 2150 2151 2159 2173", "to_the_nearest_spectators_Å": ["Si5–H(l) 3.10", "H7–H(l) 3.11", "Si5–H(l) 3.14"], "structure_Å": "Si1 0.00 0.00 6.03; H2 -0.83 0.43 7.20; H3 -0.06 1.06 4.99; H4 1.41 -0.15 6.50; Si5 -0.81 -2.05 5.23; H6 -0.54 -3.14 6.22; H7 -0.14 -2.42 3.94; H8 -2.28 -1.98 4.98; H(l) -1.05 -0.34 2.65; H(l) 2.45 -3.53 2.62; H(l) -1.17 -4.31 3.08"}, "notes": ["Some of the clean face's values are from a cell of another width."], "run_times": ["a search for a fragment's layers with the learned potential PET-MAD (212 atoms): 7,600 s on 16 vCPUs (AMD EPYC).", "anneals by molecular dynamics, and relaxations with a learned potential, and not DFT (172 atoms): 122 s on one shared H100.", "relaxations with a learned potential, and not DFT, 2 runs (172 to 180 atoms): 3 s each on one shared H100.", "rev-vdW-DF2 relaxation of a slab in our DFT code, 10 runs (172 to 180 atoms): 415 to 921 s each on 16 vCPUs (AMD EPYC, Intel Xeon).", "rev-vdW-DF2 single point on a slab in our DFT code, with a search for lower electronic states, 4 runs (172 to 180 atoms): 52 to 570 s each on 16 vCPUs (AMD EPYC, Intel Xeon).", "a search for a fragment's poses with the learned potential PET-MAD (120 atoms): 468 s on 16 vCPUs (Intel Xeon).", "a search for a fragment's poses among spectators with the learned potential PET-MAD (180 atoms): 1,673 s on 16 vCPUs (Intel Xeon).", "r²SCAN+rVV10 single point on a slab in our DFT code, with a search for lower electronic states, 2 runs (172 to 180 atoms): 163 to 218 s each on 16 vCPUs (AMD EPYC, Intel Xeon).", "optB88-vdW single point on a slab in our DFT code, with a search for lower electronic states, 2 runs (172 to 180 atoms): 48 to 80 s each on 16 vCPUs (AMD EPYC, Intel Xeon).", "RPBE single point on a slab in our DFT code, with a search for lower electronic states, 2 runs (172 to 180 atoms): 35 to 71 s each on 16 vCPUs (AMD EPYC, Intel Xeon).", "rev-vdW-DF2 force constants of an adsorbate by finite differences in our DFT code, 2 runs (180 atoms): 586 to 1,847 s each on 16 vCPUs (AMD EPYC, Intel Xeon)."]}